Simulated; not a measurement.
{"formula": "Cu2ZrIn", "space_group": "Fm-3m", "property": "barrier to an atom's migration", "of": {"atom": "Cu", "mechanism": "interstitial", "path": "the easiest"}, "method": {"name": "r²SCAN in a supercell, on paths from nudged elastic bands in the learned potential PET-MAD", "program": "The DFT code, with UPET 0.3.1 and ASE 3.30 for the paths", "known_error": "For self-interstitials in our tests, plain r²SCAN was within 0.06 eV of the measured barrier in four pure metals, and 0.8 eV above it in platinum."}, "notes": ["The barrier is the least energy, above the lowest form of one isolated interstitial, at which the hops that were found join into an endless path. The energy to make the interstitial, its binding to other defects, and zero-point motion are left out.", "The supercell has 64 atoms and repeats every 11.1 Å, with the crystal's lattice held. The interstitial is neutral, since the crystal is a metal.", "The potential's own figures and the hops' lengths come from structures that the learned potential PET-MAD relaxed and DFT didn't. The potential was trained on r²SCAN.", "The search follows a limited number of forms and hops, and can miss a lower path.", "Fixed settings of the search for hops, unless a run says otherwise: BFGS relaxes the defect's forms to 0.015 eV/Å or for 150 steps, whichever comes first. Each hop is first relaxed halfway along, in up to 5 of the roomiest ways past the atoms in between. Only hops that may bear on a barrier, and a few more, get a band, by one of those ways. Another way gets one only if its middle lies below that band's top, so a lower way can be missed. A band starts with 5 to 9 images between its ends, and has springs of 1 eV/Å² and the improved tangent. FIRE moves it to 0.3 eV/Å or for 25 steps, and then, with its top image climbing and looser limits for the others, to 0.04 eV/Å or for 80 steps. A band that passes a resting place is split there. A top image that hasn't settled is then moved on its own, by BFGS. A hop is given up if its ends relax to other places, if over 0.12 eV/Å is left on its top image, or if an atom jumps over 2.2 Å between images. In a larger cell BFGS relaxes each form and saddle to 0.01 eV/Å or for 110 steps, with a saddle kept from moving along its unstable mode, or along its band if none is found. It counts as lost there if its fastest atom's distance to one of its 4 nearest neighbours changes by over 0.3 Å. Any band still running 120 minutes into the search is stopped, and so is any relaxation at 180 minutes.", "Fixed settings of the denser bands in PET-MAD: up to 12 hops that still have no saddle, and may decide the easiest path or the barrier that was asked for, get such bands from two starts, and keep the lower. Those have 7 to 35 images between their ends, whatever number the run has set, and springs of 5 eV/Å². FIRE moves them whole for up to 250 steps, and only then do their top images climb, by BFGS. They are given up 220 minutes into the search, and in this potential the search's other two limits on time are 180 minutes longer than usual.", "Fixed settings of DFT's correction of a hop: it takes up to 10 quasi-Newton steps, which start from the potential's force constants and move no atom over 0.2 Å. They end once the next is predicted to change the energy by under 0.02 eV, or 0.06 after the last that is allowed, and that change is added. A saddle whose first forces reach 0.15 eV/Å (rms) is also tested by a step off it, if any step is left."], "caution": "Some of these results are doubtful; see the notes after them.", "structure": {"cell": {"a": 6.386}, "sites": [["Cu", "8c", 0.25, 0.25, 0.25], ["Zr", "4a", 0, 0, 0], ["In", "4b", 0.5, 0.5, 0.5]], "relaxed_in": "r²SCAN", "starting_structure": "a measured one from the Crystallography Open Database"}, "values": {"barrier_eV": 0.04, "path_crosses_the_crystal": "in the ab plane", "hops_calculated_in_DFT": [{"between": "form A and form B", "atoms_move_by_Å": [1.03, 0.76], "saddle_above_the_lowest_form_eV": 0.04}], "energy_above_the_lowest_form_eV": {"form A": 0.0, "form B": 0.04, "form C": 0.15}, "by_the_learned_potential_alone": {"barrier_without_size_correction_eV": 0.04, "energies_along_the_limiting_hop_without_size_correction_eV": [0.01, 0.02, 0.03, 0.04, 0.04, 0.04, 0.04]}}, "ground_state": {"method": "r²SCAN", "program": "dft", "energy_above_hull_meV_per_atom": 0, "magnetic_order": "none"}, "notes_on_the_results": {"notes": ["As the potential relaxes it in this supercell, without DFT, the interstitial can rest in several forms. Form A is a pair of Cu atoms 2.12 Å apart, in place of one on a site of Cu. Form B, which is 0.03 eV higher, is at (0.00, 0.13, 0.27), with 2 Cu at 2.19 to 2.23 Å, 1 In at 2.29 Å and 2 Zr at 2.37 to 2.75 Å. Form C, which is 0.05 eV higher, is at (0.00, 0.25, 0.25), with 2 Cu at 2.17 Å, 2 In at 2.44 Å and 2 Zr at 2.46 Å.", "The limiting hop runs uphill nearly all the way, so the barrier is the interstitial's own energy at its upper end, from which it has next to no barrier against falling back. For 1 of the other forms, DFT's energy is that of a structure which the potential relaxed and DFT didn't, since DFT's forces on it were already small.", "The barrier isn't corrected for the strain between the defect and its periodic copies, which is often worth 0.1 eV. The potential's correction, from a cell of 256 atoms (18.1 Å), wasn't applied, since it would cancel over half of the barrier: it is −0.12 eV.", "In the potential the limiting hop only rises, with no saddle, so its top is the interstitial at its upper end.", "On the potential's interstitial and saddle, r²SCAN found forces of 0.07 eV/Å (rms). Relaxing them in r²SCAN moved atoms by up to 0.13 Å. That took 1 step for the interstitial and 1 step for the saddle.", "Of 6 candidate hops, the potential has a finished band for 4. The search dropped 1 of the 6 beforehand, for lying over about 5 eV halfway or for sliding to another resting place. With no correction for the cell's size, it has the limiting hop's top at 0.04 eV. The lowest hops that this calculation left to the potential are one from form B to form C, of 0.76 Å, with its top at 0.08 eV; one from form B to form B, of 1.26 Å along ⟨110⟩, at 0.09 eV. Those with no finished band include one from form B to form B, of 0.95 Å, whose roughly relaxed middle lies at 0.04 eV.", "Joining hops into one network in all three directions takes 0.14 eV, by a calculation that rests partly on structures which only the potential relaxed.", "The saddle that limits the potential's easiest path in the larger cell lies there at 0.09 eV, against 0.04 eV in the supercell, so the cell's size may matter more than usual.", "In the supercell the potential has 0.04 eV for the saddle that limits its own easiest path, and on the same structures, with no atom moved, a second potential, PET-OMat, has −0.02 eV."]}, "run_times": {"this_property": ["The learned potential PET-MAD, relaxations and nudged elastic bands for an interstitial's hops, then single points of the smaller cell in PET-OMat (65 atoms, at least 4 paths, minima and saddles relaxed again with 257 atoms): 7.2 min on 16 vCPUs (AMD EPYC).", "The learned potential PET-MAD, finite-difference Hessian to precondition DFT's steps, 4 runs (65 atoms): 74 to 79 s each on 4 vCPUs (AMD EPYC), summing to 5.1 min.", "r²SCAN single point, 7 runs (65 atoms, 4×4×4 k-mesh): 2.2 to 4.0 min each on 16 vCPUs (AMD EPYC), summing to 22 min.", "Together these used 8.1 vCPU-hours."]}}